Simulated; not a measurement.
{"formula": "BaCaZnIn", "space_group": "F-43m", "property": "relaxed structure and formation energy", "method": {"name": "r²SCAN", "program": "dft", "known_error": "On alloys and other crystals with few anions or none in our tests, it missed measured formation enthalpies by 0.05 eV per atom and volumes by 1.5% on average. Its competing phases and elements may have used any of our builds. Put on one zero, their energies agreed within 0.13 meV per atom in nine of ten, but about one magnetic run in fifty ended in another state."}, "notes": ["A learned potential took the relaxation's first steps, and DFT finished it. No distortion of lower symmetry was looked for, except any that an order of spins or orbitals brings, so the crystal may be unstable against one.", "The hull is built from a list of measured and predicted phases of these elements, in the same method. Most of those were relaxed by a learned potential and then loosely by DFT, which in a few left the potential's cell as it was.", "The states at the Fermi level are averaged over about 0.1 eV.", "The formation energy is relative to bcc Ba, fcc Ca, hcp Zn and tetragonal In.", "Our list of phases has no other structure of this formula, so none was compared."], "values": {"formation_energy_eV_per_atom": -0.338, "energy_above_hull_meV_per_atom": 97, "cohesive_energy_eV_per_atom": 2.34, "band_gap_eV": 0.0, "states_at_fermi_level_per_eV_per_atom": 0.77, "unenhanced_sommerfeld_coefficient_mJ_per_K2_per_mol_of_atoms": 1.82, "density_g_per_cm3": 4.66, "volume_Å3_per_atom": 31.84, "magnetic_order": "none", "dimensions_of_bonding": 3, "is_polar": false, "nearest_neighbours_Å": {"Ba–In": 3.46, "Ba–Zn": 3.46, "Ca–Zn": 3.46}, "neighbours": {"Ba": "4 Zn at 3.46 Å, 4 In at 3.46 Å and 6 Ca at 3.99 Å", "Ca": "4 Zn at 3.46 Å, 4 In at 3.46 Å and 6 Ba at 3.99 Å", "Zn": "4 Ba at 3.46 Å and 4 Ca at 3.46 Å", "In": "4 Ba at 3.46 Å and 4 Ca at 3.46 Å"}, "shortest_distances_of_other_pairs_Å": {"Zn–In": 3.99}, "lowest_mixture_of_other_formulas": [{"formula": "CaZn2", "space_group": "Imma", "share_of_atoms": 0.375, "formation_energy_eV_per_atom": -0.318, "structure_is_from": "the Materials Project"}, {"formula": "BaIn", "space_group": "Cmcm", "share_of_atoms": 0.346, "formation_energy_eV_per_atom": -0.579, "structure_is_from": "the Materials Project"}, {"formula": "Ca8In3", "space_group": "P-1", "share_of_atoms": 0.172, "formation_energy_eV_per_atom": -0.423, "structure_is_from": "the Materials Project"}, {"formula": "Ba28In11", "space_group": "Imm2", "share_of_atoms": 0.107, "formation_energy_eV_per_atom": -0.395, "structure_is_by_analogy": true}], "energy_above_that_mixture_meV_per_atom": 97}, "structure": {"cell": {"a": 7.987}, "sites": [["Ba", "4a", 0, 0, 0], ["Ca", "4b", 0.5, 0.5, 0.5], ["Zn", "4c", 0.25, 0.25, 0.25], ["In", "4d", 0.75, 0.75, 0.75]], "relaxed_in": "r²SCAN", "before_relaxation": {"source": "a calculated one from the Alexandria database", "space_group": "F-43m", "cell": {"a": 8.019}, "sites": [["Ba", "4a", 0, 0, 0], ["Ca", "4b", 0.5, 0.5, 0.5], ["Zn", "4c", 0.25, 0.25, 0.25], ["In", "4d", 0.75, 0.75, 0.75]]}}, "notes_on_the_results": {"notes": ["No lower state came from starting with parallel or opposed spins."]}, "run_times": {"relaxation_and_ground_state": ["The learned potential PET-MAD, first guess at the structure, which DFT may not use (4 atoms): 10 s on 4 vCPUs (AMD EPYC).", "r²SCAN single point, 8 runs: from 6 s (4 atoms, 7×7×7 k-mesh, light settings) to 20 s (8 atoms, 216 k-points, spin-polarised, light settings) on 4 vCPUs (AMD EPYC), summing to 82 s.", "r²SCAN relaxation, 2 runs (4 atoms): 8 s (7×7×7 k-mesh, 3 steps) and 19 s (12×12×12 k-mesh, 4 steps) on 4 vCPUs (AMD EPYC).", "r²SCAN single point with band energies (4 atoms, 7×7×7 k-mesh, bands at 72 k-points): 13 s on 4 vCPUs (AMD EPYC).", "Together these used 8.8 vCPU-minutes."]}}